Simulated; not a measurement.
{"formula": "KCuPuS3", "space_group": "Cmcm", "property": "magnetic ground state among collinear orders", "method": {"name": "r²SCAN", "program": "dft", "known_error": "On compounds of Ce, Yb and the actinides in our tests, it told rightly whether a magnet has a net moment or is an antiferromagnet in 29 of 41, and gave moments to 30 of 43 that have no magnetic order."}, "notes": ["The moments are spins alone, and a site's is that within a sphere whose radius is about 0.4 of its atom's shortest bond.", "A label such as S1 counts that element's sites, in the structure's order.", "The values with spin–orbit coupling rest on a further run, with no atom moved and the spins started along c. All the others leave it out. A small change in an actinide's spin doesn't show that the coupling matters little.", "A partly filled 5f shell has several states in r²SCAN, and a calculation can end in one that is up to 0.1 eV per atom above the lowest, with another gap and another ranking of the magnetic orders.", "The moments on plutonium are the spins alone, without the orbital moment, which opposes the spin and is usually as large or larger. The real moments on plutonium, and their order, may be quite different, or they may vanish. With five 5f electrons plutonium's real moment is about 1 μB at most, and with six it is zero, so a larger spin here doesn't mean a larger real moment.", "r²SCAN puts the filled 5f levels of plutonium too high and the empty ones too low, so the real gap may be much wider than r²SCAN's."], "caution": "Some of these results are doubtful; see the notes after them.", "structure": {"cell": {"a": 3.994, "b": 13.852, "c": 10.314}, "sites": [["K", "4c", 0, 0.257, 0.25], ["Cu", "4c", 0, 0.5342, 0.25], ["Pu", "4a", 0, 0, 0], ["S", "4c", 0, 0.9394, 0.25], ["S", "8f", 0, 0.3775, 0.5632]], "relaxed_in": "r²SCAN", "starting_structure": "a calculated one from the Alexandria database"}, "values": {"magnetic_order": "ferromagnetic", "kind_of_order_is_decided_in_this_method": false, "net_moment_μB_per_formula_unit": 4.0, "magnetisation_T": 0.33, "site_moments_μB": {"Cu": -0.11, "Pu": 4.12, "S1": -0.08, "S2": -0.08}, "with_spin_orbit": {"sizes_of_spin_moments_μB": {"Pu": 3.91}, "net_spin_moment_μB_per_formula_unit": 3.86}, "without_it_on_the_same_k_points": {"sizes_of_spin_moments_μB": {"Pu": 4.12}, "net_spin_moment_μB_per_formula_unit": 4.0}, "list_of_orders": [{"order": "parallel spins", "energy_meV_per_magnetic_atom": 0}, {"order": "spins opposed in none of the Pu–Pu pairs at 3.99 Å, none at 5.16 Å and all at 7.21 Å", "energy_meV_per_magnetic_atom": 0.0}, {"order": "spins opposed in half of the Pu–Pu pairs at 3.99 Å, none at 5.16 Å and 1/4 at 7.21 Å", "energy_meV_per_magnetic_atom": 9.2}, {"order": "spins opposed in none of the Pu–Pu pairs at 3.99 Å, half at 5.16 Å and none at 7.21 Å", "energy_meV_per_magnetic_atom": 14.3}, {"order": "spins opposed in none of the Pu–Pu pairs at 3.99 Å, all at 5.16 Å and none at 7.21 Å", "energy_meV_per_magnetic_atom": 27}]}, "ground_state": {"method": "r²SCAN", "program": "dft", "energy_above_hull_meV_per_atom": 0}, "notes_on_the_results": {"notes": ["By their coarse meshes of k-points, the list's energies can be several meV off.", "The magnetic order is undecided, since the lowest states are too close to rank with confidence. One of them has opposed spins and no net moment, and the values are for another. The pairs that S bridges at over 140° are Pu–S–Pu at 5.16 Å (144°).", "This is the lowest state found from ten collinear starts. The list's distances and energies, per Pu, are from rougher runs with fewer k-points, on the structure relaxed from parallel spins. With the full k-points, and relaxed only where that promised a gain, the best other state lies 0.1 meV per Pu higher. The list leaves out further states, from +14.4 up."]}}